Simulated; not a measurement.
{"series": "Ions by the loss of tBu from MH(tBu), in the gas", "what_changes": "the central atom, M", "about": "These values are gathered from the members' own records, and the series may have further members that aren't given here. A pair of members is compared in the methods that have both. The methods disagree on it if two put it in opposite orders, each by more than any stated margin, and it's otherwise too close to tell if one is within that margin. Signs are counted likewise. A percentage is null where the mean size is within the margin. Agreement between methods doesn't show that they're right.", "quantities": [{"quantity": "the threshold at 0 K of dissociative attachment, with the electron on what is lost, in eV", "methods_and_checks": ["A threshold is the least energy that an electron has to bring for the parts at rest, with no barrier or resonance calculated, and a negative one means that the step gives out energy. Single points in PySCF, in a triple-zeta basis with diffuse functions (quadruple zeta for CCSD(T)), on ωB97X-D3(BJ) structures, with a shared spin–orbit shift and, unless the value is vertical, zero-point energy. A member may never have been made. Each ion has the lowest form that any start reached. Other isomers weren't searched for, and may lie lower. Thresholds of attachment aren't checked against measurements."], "members": [{"member": "e⁻ + MgH(tBu) → MgH + tBu⁻", "ωB97M-V": 2.23, "PBE0-D3(BJ)": 2.06, "r²SCAN-D4": 1.91, "B2GP-PLYP-D3(BJ)": 2.15, "CCSD(T)": 2.15}, {"member": "e⁻ + ZnH(tBu) → ZnH + tBu⁻", "ωB97M-V": 2.66, "PBE0-D3(BJ)": 2.58, "r²SCAN-D4": 2.49, "B2GP-PLYP-D3(BJ)": 2.67, "CCSD(T)": 2.82}, {"member": "e⁻ + AlH(tBu) → AlH + tBu⁻", "ωB97M-V": 1.41, "PBE0-D3(BJ)": 1.69, "r²SCAN-D4": 1.7, "B2GP-PLYP-D3(BJ)": 1.57, "CCSD(T)": 1.42}, {"member": "e⁻ + PH(tBu) → PH + tBu⁻", "ωB97M-V": 2.75, "PBE0-D3(BJ)": 2.73, "r²SCAN-D4": 2.58, "B2GP-PLYP-D3(BJ)": 2.67, "CCSD(T)": 2.61}, {"member": "e⁻ + AsH(tBu) → AsH + tBu⁻", "ωB97M-V": 2.36, "PBE0-D3(BJ)": 2.39, "r²SCAN-D4": 2.25, "B2GP-PLYP-D3(BJ)": 2.35, "CCSD(T)": 2.23}, {"member": "e⁻ + SeH(tBu) → SeH + tBu⁻", "ωB97M-V": 2.62, "PBE0-D3(BJ)": 2.66, "r²SCAN-D4": 2.52, "B2GP-PLYP-D3(BJ)": 2.63, "CCSD(T)": 2.59}, {"member": "e⁻ + TeH(tBu) → TeH + tBu⁻", "ωB97M-V": 2.09, "PBE0-D3(BJ)": 2.14, "r²SCAN-D4": 1.97, "B2GP-PLYP-D3(BJ)": 2.13, "CCSD(T)": 2.05}], "agreement": {"margin": 0.05, "all methods": {"on_each_member's_sign": {"agree": 7, "disagree": 0}, "on_each_pair's_order": {"agree": 17, "disagree": 3, "too_close_to_tell": 1}}, "PBE0-D3(BJ) against ωB97M-V": {"on_each_member's_sign": {"agree": 7, "disagree": 0}, "on_each_pair's_order": {"agree": 19, "disagree": 1, "too_close_to_tell": 1}, "mean_difference": 0.0186, "mean_absolute_difference_as_percent_of_the_mean_size": 4.2, "mean_absolute_difference_in_changes_between_members_as_percent_of_their_mean_size": 30.1}, "r²SCAN-D4 against ωB97M-V": {"on_each_member's_sign": {"agree": 7, "disagree": 0}, "on_each_pair's_order": {"agree": 19, "disagree": 1, "too_close_to_tell": 1}, "mean_difference": -0.1, "mean_absolute_difference_as_percent_of_the_mean_size": 7.9, "mean_absolute_difference_in_changes_between_members_as_percent_of_their_mean_size": 36.6}, "B2GP-PLYP-D3(BJ) against ωB97M-V": {"on_each_member's_sign": {"agree": 7, "disagree": 0}, "on_each_pair's_order": {"agree": 17, "disagree": 0, "too_close_to_tell": 4}, "mean_difference": 0.00714, "mean_absolute_difference_as_percent_of_the_mean_size": 2.4, "mean_absolute_difference_in_changes_between_members_as_percent_of_their_mean_size": 17.7}, "CCSD(T) against ωB97M-V": {"on_each_member's_sign": {"agree": 7, "disagree": 0}, "on_each_pair's_order": {"agree": 18, "disagree": 1, "too_close_to_tell": 2}, "mean_difference": -0.0357, "mean_absolute_difference_as_percent_of_the_mean_size": 3.7, "mean_absolute_difference_in_changes_between_members_as_percent_of_their_mean_size": 22.2}}}, {"quantity": "the threshold at 0 K of dissociative ionisation, in eV", "methods_and_checks": ["A threshold is the least energy that an electron has to bring for the parts at rest, with no barrier or resonance calculated, and a negative one means that the step gives out energy. Single points in PySCF, in a triple-zeta basis with diffuse functions (quadruple zeta for CCSD(T)), on ωB97X-D3(BJ) structures, with a shared spin–orbit shift and, unless the value is vertical, zero-point energy. A member may never have been made. Each ion has the lowest form that any start reached. Other isomers weren't searched for, and may lie lower. The check that follows covers only the members that are marked as within it. On 16 measured thresholds of dissociative ionisation (of halomethanes, three hydrides and three carbonyls), ωB97M-V is off by a mean of 0.25 eV (2.1%), which passes the limit of 3% that was set beforehand, as do its trends."], "members": [{"member": "e⁻ + MgH(tBu) → MgH⁺ + tBu + 2 e⁻", "ωB97M-V": 8.94, "PBE0-D3(BJ)": 8.89, "r²SCAN-D4": 8.77, "B2GP-PLYP-D3(BJ)": 8.98, "CCSD(T)": 9.05}, {"member": "e⁻ + ZnH(tBu) → ZnH⁺ + tBu + 2 e⁻", "ωB97M-V": 10.34, "PBE0-D3(BJ)": 10.27, "r²SCAN-D4": 10.36, "B2GP-PLYP-D3(BJ)": 10.4, "CCSD(T)": 10.61}, {"member": "e⁻ + AlH(tBu) → AlH⁺ + tBu + 2 e⁻", "ωB97M-V": 9.47, "PBE0-D3(BJ)": 9.57, "r²SCAN-D4": 9.48, "B2GP-PLYP-D3(BJ)": 9.54, "CCSD(T)": 9.7}, {"member": "e⁻ + PH(tBu) → PH⁺ + tBu + 2 e⁻", "ωB97M-V": 12.57, "PBE0-D3(BJ)": 12.73, "r²SCAN-D4": 12.73, "B2GP-PLYP-D3(BJ)": 12.59, "CCSD(T)": 12.73}, {"member": "e⁻ + AsH(tBu) → AsH⁺ + tBu + 2 e⁻", "ωB97M-V": 11.65, "PBE0-D3(BJ)": 11.77, "r²SCAN-D4": 11.82, "B2GP-PLYP-D3(BJ)": 11.7, "CCSD(T)": 11.76}, {"member": "e⁻ + SeH(tBu) → SeH⁺ + tBu + 2 e⁻", "ωB97M-V": 12.25, "PBE0-D3(BJ)": 12.2, "r²SCAN-D4": 12.11, "B2GP-PLYP-D3(BJ)": 12.21, "CCSD(T)": 12.33}, {"member": "e⁻ + TeH(tBu) → TeH⁺ + tBu + 2 e⁻", "ωB97M-V": 11.01, "PBE0-D3(BJ)": 10.96, "r²SCAN-D4": 10.8, "B2GP-PLYP-D3(BJ)": 10.97, "CCSD(T)": 11.03}], "agreement": {"margin": 0.05, "all methods": {"on_each_member's_sign": {"agree": 7, "disagree": 0}, "on_each_pair's_order": {"agree": 21, "disagree": 0}}, "PBE0-D3(BJ) against ωB97M-V": {"on_each_member's_sign": {"agree": 7, "disagree": 0}, "on_each_pair's_order": {"agree": 21, "disagree": 0}, "mean_difference": 0.0229, "mean_absolute_difference_as_percent_of_the_mean_size": 0.8, "mean_absolute_difference_in_changes_between_members_as_percent_of_their_mean_size": 6.6}, "r²SCAN-D4 against ωB97M-V": {"on_each_member's_sign": {"agree": 7, "disagree": 0}, "on_each_pair's_order": {"agree": 21, "disagree": 0}, "mean_difference": -0.0229, "mean_absolute_difference_as_percent_of_the_mean_size": 1.2, "mean_absolute_difference_in_changes_between_members_as_percent_of_their_mean_size": 11.0}, "B2GP-PLYP-D3(BJ) against ωB97M-V": {"on_each_member's_sign": {"agree": 7, "disagree": 0}, "on_each_pair's_order": {"agree": 21, "disagree": 0}, "mean_difference": 0.0229, "mean_absolute_difference_as_percent_of_the_mean_size": 0.4, "mean_absolute_difference_in_changes_between_members_as_percent_of_their_mean_size": 3.2}, "CCSD(T) against ωB97M-V": {"on_each_member's_sign": {"agree": 7, "disagree": 0}, "on_each_pair's_order": {"agree": 21, "disagree": 0}, "mean_difference": 0.14, "mean_absolute_difference_as_percent_of_the_mean_size": 1.3, "mean_absolute_difference_in_changes_between_members_as_percent_of_their_mean_size": 6.2}}}, {"quantity": "the threshold at 0 K of dissociative attachment, with the electron on what remains, in eV", "methods_and_checks": ["A threshold is the least energy that an electron has to bring for the parts at rest, with no barrier or resonance calculated, and a negative one means that the step gives out energy. Single points in PySCF, in a triple-zeta basis with diffuse functions (quadruple zeta for CCSD(T)), on ωB97X-D3(BJ) structures, with a shared spin–orbit shift and, unless the value is vertical, zero-point energy. A member may never have been made. Each ion has the lowest form that any start reached. Other isomers weren't searched for, and may lie lower. Thresholds of attachment aren't checked against measurements."], "members": [{"member": "e⁻ + MgH(tBu) → MgH⁻ + tBu", "ωB97M-V": 1.25, "PBE0-D3(BJ)": 1.03, "r²SCAN-D4": 0.96, "B2GP-PLYP-D3(BJ)": 1.31, "CCSD(T)": 1.27}, {"member": "e⁻ + ZnH(tBu) → ZnH⁻ + tBu", "ωB97M-V": 1.69, "PBE0-D3(BJ)": 1.57, "r²SCAN-D4": 1.52, "B2GP-PLYP-D3(BJ)": 1.81, "CCSD(T)": 1.95}, {"member": "e⁻ + AlH(tBu) → AlH⁻ + tBu", "ωB97M-V": 1.22, "PBE0-D3(BJ)": 1.12, "r²SCAN-D4": 1.05, "B2GP-PLYP-D3(BJ)": 1.31, "CCSD(T)": 1.21}, {"member": "e⁻ + PH(tBu) → PH⁻ + tBu", "ωB97M-V": 1.59, "PBE0-D3(BJ)": 1.52, "r²SCAN-D4": 1.37, "B2GP-PLYP-D3(BJ)": 1.63, "CCSD(T)": 1.63}, {"member": "e⁻ + AsH(tBu) → AsH⁻ + tBu", "ωB97M-V": 1.17, "PBE0-D3(BJ)": 1.12, "r²SCAN-D4": 0.97, "B2GP-PLYP-D3(BJ)": 1.24, "CCSD(T)": 1.19}, {"member": "e⁻ + SeH(tBu) → SeH⁻ + tBu", "ωB97M-V": 0.41, "PBE0-D3(BJ)": 0.33, "r²SCAN-D4": 0.17, "B2GP-PLYP-D3(BJ)": 0.43, "CCSD(T)": 0.45}, {"member": "e⁻ + TeH(tBu) → TeH⁻ + tBu", "ωB97M-V": -0.02, "PBE0-D3(BJ)": -0.09, "r²SCAN-D4": -0.25, "B2GP-PLYP-D3(BJ)": 0.05, "CCSD(T)": 0.03}], "agreement": {"margin": 0.05, "all methods": {"on_each_member's_sign": {"agree": 6, "disagree": 0, "too_close_to_tell": 1}, "on_each_pair's_order": {"agree": 17, "disagree": 2, "too_close_to_tell": 2}}, "PBE0-D3(BJ) against ωB97M-V": {"on_each_member's_sign": {"agree": 6, "disagree": 0, "too_close_to_tell": 1}, "on_each_pair's_order": {"agree": 17, "disagree": 1, "too_close_to_tell": 3}, "mean_difference": -0.101, "mean_absolute_difference_as_percent_of_the_mean_size": 9.7, "mean_absolute_difference_in_changes_between_members_as_percent_of_their_mean_size": 8.5}, "r²SCAN-D4 against ωB97M-V": {"on_each_member's_sign": {"agree": 6, "disagree": 0, "too_close_to_tell": 1}, "on_each_pair's_order": {"agree": 18, "disagree": 0, "too_close_to_tell": 3}, "mean_difference": -0.217, "mean_absolute_difference_as_percent_of_the_mean_size": 20.7, "mean_absolute_difference_in_changes_between_members_as_percent_of_their_mean_size": 7.0}, "B2GP-PLYP-D3(BJ) against ωB97M-V": {"on_each_member's_sign": {"agree": 6, "disagree": 0, "too_close_to_tell": 1}, "on_each_pair's_order": {"agree": 19, "disagree": 0, "too_close_to_tell": 2}, "mean_difference": 0.0671, "mean_absolute_difference_as_percent_of_the_mean_size": 6.4, "mean_absolute_difference_in_changes_between_members_as_percent_of_their_mean_size": 5.4}, "CCSD(T) against ωB97M-V": {"on_each_member's_sign": {"agree": 6, "disagree": 0, "too_close_to_tell": 1}, "on_each_pair's_order": {"agree": 19, "disagree": 0, "too_close_to_tell": 2}, "mean_difference": 0.06, "mean_absolute_difference_as_percent_of_the_mean_size": 6.0, "mean_absolute_difference_in_changes_between_members_as_percent_of_their_mean_size": 11.8}}}]}